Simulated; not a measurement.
{"property": "migration barrier, by several methods", "host": "AlN", "host_structure": "wurtzite", "defect": "interstitial Fe", "charge": 0, "unpaired_electrons": 2, "definition": "The highest point of the lowest path that was found on which the guest can travel without end in at least one direction, counted from the defect's lowest form (a form is a relaxed local minimum), at a fixed charge and spin. As for diffusion in equilibrium, the path needn't pass through that form, though a guest that starts there has to get out of it first. The guest may take a host atom's site while that atom stays beside it (within 3.3 Å for the lowest form, unless the path has a lower one, and about 4.7 Å on the way, or 0.3 Å more in the larger cell). It leaves out the energy to form the defect, and any trapping at others. That path is r²SCAN's, for travel within the (0 0 1) plane. A rough first look in r²SCAN tried the charges +3, +2, +1 and 0. This one was taken as the lowest of those over part of the gap. It needn't be the stable one at a given Fermi level.", "in_every_method": "The structures are r²SCAN's, in fixed supercells on the host's r²SCAN lattice, and the other methods' values are at those. A method shares the doubts of those that it builds on. There is no zero-point, thermal or spin–orbit term, and the two functionals have no added dispersion term. The number of unpaired electrons is held.", "check_against_measurements": "Only the two functionals were set against measurements of anything like this defect. The search can miss a lower form or path, which no later method would mend, and a measured barrier can include trapping or be along a harder direction.", "methods": [{"method": "r²SCAN", "program": "dft", "how": "Plane-wave PAW DFT, on the host's r²SCAN lattice, with the supercell fixed and all atoms free. Forms were relaxed from many starts and joined by climbing-image elastic bands, in r²SCAN at 420 eV, in 96 sites with one mean-value k-point. The search then went on from its low forms and hops in 300 sites with the Γ point. In all it took 117 relaxations and 79 bands in r²SCAN. r²SCAN's barrier is from single points on the deciding structures, at 520 eV with one mean-value k-point. Those runs were made earlier, and aren't among the times below.", "known_error": "It missed 10 loosely measured barriers of interstitials, most in nitrides, by 0.43 eV on average (at worst 1.15 too low).", "doubts": ["Some of these results are doubtful; see the notes after them."], "barrier_eV": 1.08, "notes_on_the_results": {"doubts": ["2 of the search's elastic bands or relaxations gave no result, which could hide a lower path."]}}, {"method": "HSE06", "program": "dft", "how": "r²SCAN's value, plus the change from r²SCAN to HSE06 in self-consistent single points, in 96 sites at 520 eV with one mean-value k-point.", "known_error": "With its own structures it did about as well as r²SCAN on those.", "doubts": ["Some of these results are doubtful; see the notes after them."], "barrier_eV": 1.09, "notes_on_the_results": {"doubts": ["r²SCAN's value in the smaller cell, where this and the later corrections are taken, differs from the larger cell's by 0.24 eV."]}}, {"method": "RPA+ on r²SCAN's orbitals", "program": "dft", "how": "r²SCAN's value, plus the change from r²SCAN to exact exchange with random-phase correlation and a local short-range correction, evaluated once on r²SCAN's orbitals. That is for the whole cell of 96 sites at 500 eV, without the cores' correlation, at the one k-point (½, ½, 0).", "known_error": "It wasn't checked on this sort of defect, and was no nearer than r²SCAN to other guests' measured barriers. Another k-point moved its change by up to 0.24 eV in a test with a small gap, and by 0.03 or less in four others.", "barrier_eV": 1.13, "each_run_with_its_scf": ["11.7 minutes on 32 vCPUs, with 20 GiB", "11.8 minutes on 32 vCPUs, with 20 GiB"]}, {"method": "RPA+ on HSE06's orbitals", "program": "dft", "how": "HSE06's value, plus the change from HSE06 to exact exchange with random-phase correlation and a local short-range correction, evaluated once on HSE06's orbitals. That is for the whole cell of 96 sites at 500 eV, without the cores' correlation, at the one k-point (½, ½, 0).", "known_error": "It wasn't checked on this sort of defect, and was no nearer than r²SCAN to other guests' measured barriers. Other k-points moved its change by up to 0.05 eV in five hops in Si and Ge.", "barrier_eV": 1.17, "each_run_with_its_scf": ["16.4 minutes on 32 vCPUs, with 31 GiB", "16.1 minutes on 32 vCPUs, with 31 GiB"]}, {"method": "CCSD(T) embedded in RPA+", "program": "dft", "how": "The value in RPA+ on HSE06's orbitals, plus the change when coupled cluster with singles, doubles and perturbative triples replaces it for a region around the defect, in the same cell and at the same k-point. It keeps about 8 to 11 virtual natural orbitals for each occupied one, with an MP2 correction for more. The rest of the crystal stays in RPA+.", "known_error": "It wasn't checked on this sort of defect, and was no nearer than r²SCAN to other guests' measured barriers. A larger region or more virtual orbitals moved it by up to 0.03 eV in five simple closed-shell hops.", "why_null": "It wasn't run, since a region of whole shells, with all the nearest neighbours of the atoms that change, would have over about 33 occupied orbitals, the limit that was set for these machines' memory.", "barrier_eV": null}], "structures": {"about": "r²SCAN's places in the smaller cell, in Å, of the atoms near the change, at the minimum and then at the saddle, where like atoms are paired by nearness. The saddle needn't lie beside the minimum, so the arrows needn't show a single hop, and an atom's periodic image may be nearer to the guest than the place that is shown.", "unit_cell_ang": [[3.107, 0.0, 0.0], [-1.553, 2.69, 0.0], [0.0, 0.0, 4.978]], "supercell_ang": [[0.0, 0.0, 9.957], [0.0, 10.762, 0.0], [-9.32, 5.381, 0.0]], "atoms": ["Fe 0.00 0.00 0.00 → -0.23 0.79 -0.28", "N 0.00 1.92 0.68 → 0.05 1.78 1.37", "Al 0.00 1.90 -1.27 → 0.01 1.96 -2.07", "N 0.00 3.66 -1.83 → 0.01 3.78 -1.96", "Al 0.00 3.63 1.30 → 0.01 3.62 1.33", "Al 1.58 0.91 1.35 → 1.67 0.87 1.43", "N 1.56 0.90 -1.80 → 1.60 0.89 -1.88", "N -1.56 0.90 -1.80 → -1.58 0.83 -1.88", "Al -1.57 0.91 1.35 → -1.69 0.90 1.42", "N 0.00 1.80 -4.27 → 0.00 1.83 -4.06", "Al 0.00 1.80 3.78 → 0.01 1.79 3.38", "N -1.66 -0.96 0.68 → -1.59 -0.91 0.70", "N 1.66 -0.96 0.68 → 1.57 -0.89 0.73", "Al 0.00 -1.82 1.35 → -0.01 -1.79 1.29", "Al -1.65 -0.95 -1.27 → -1.57 -0.97 -1.24", "Al 1.65 -0.95 -1.27 → 1.53 -0.89 -1.20", "Al 0.00 3.61 -3.72 → 0.00 3.73 -3.87", "N 0.00 -1.80 -1.80 → 0.00 -1.84 -1.82", "Al 1.56 0.90 -3.70 → 1.62 0.86 -3.80", "Al -1.56 0.90 -3.70 → -1.61 0.85 -3.80", "N 0.00 3.60 3.20 → 0.00 3.67 3.28", "N 1.56 0.90 3.22 → 1.64 0.85 3.33", "N -1.56 0.90 3.22 → -1.63 0.86 3.31", "N 1.56 4.51 0.70 → 1.54 4.49 0.69", "N -1.55 4.51 0.70 → -1.54 4.48 0.70", "Al 1.56 4.51 -1.20 → 1.56 4.50 -1.22", "Al -1.56 4.51 -1.20 → -1.54 4.49 -1.21", "Al 3.11 1.79 -1.19 → 3.10 1.78 -1.20", "Al -3.10 1.79 -1.19 → -3.06 1.77 -1.17", "N 3.11 1.79 0.71 → 3.12 1.78 0.70", "N -3.11 1.79 0.71 → -3.17 1.80 0.74"]}, "run_times": ["r²SCAN single point, in the DFT code, 2 runs (97 atoms): 12 to 15 s each on 16 vCPUs (AMD EPYC).", "HSE06 single point, in the DFT code, 2 runs (97 atoms): 64 to 117 s each on 16 vCPUs (AMD EPYC).", "RPA+ single point on r²SCAN's orbitals, in the DFT code, 2 runs (97 atoms): 702 to 707 s each on 32 vCPUs (AMD EPYC).", "RPA+ single point on HSE06's orbitals, in the DFT code, 2 runs (97 atoms): 968 to 985 s each on 32 vCPUs (AMD EPYC)."]}